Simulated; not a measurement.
{"formula": "Co2RuIr", "space_group": "I-4m2", "property": "optical response and colour of a metal", "method": {"name": "r²SCAN", "program": "dft", "known_error": "In our tests on 21 metals, its reflectance near 633 nm missed the measured one by 4 percentage points in the median, but by 19 to 28 in copper, TiN and AuAl₂, and in an earlier test by 38 in VN."}, "notes": ["The spectrum is that of independent particles, without local fields or spin–orbit coupling. The free electrons' damping isn't calculated, but taken as 0.1 eV. The transitions between bands are smeared by 0.1 eV, and their lifetimes, which would smooth peaks and dips, are left out.", "A reflectance is a flat surface's at normal incidence, and the colour is that of its mirror reflection in daylight. They and ε are means over polarisations. The film is free-standing and has that mean ε, and the sunlight is AM1.5G. The sphere is far smaller than the wavelength, and a value for a range is a mean over photon energy. The dip is the lowest clear local minimum from 390 to 750 nm, and its place is only rough.", "These are the figures of the magnetic order that is given, and can change much with that order. The plasma energy and colour can be far off if the moments are false.", "The lowest plasmon is taken as the first energy at which ε₁ rises through zero with an ε₂ under 2, or under 5 if that zero is sharp.", "The remaining notes are on the crystal's structure and ground state.", "r²SCAN puts the magnetic metals Cr, Fe and Co too low in energy beside many of their compounds, so one that has been made can seem unstable, most of all where that element is among its competing phases.", "r²SCAN can give a metal moments that are too large, or that the real one lacks, and can choose the wrong order."], "structure": {"cell": {"a": 3.66, "c": 7.452}, "sites": [["Co", "2a", 0, 0, 0], ["Co", "2c", 0, 0.5, 0.25], ["Ru", "2b", 0, 0, 0.5], ["Ir", "2d", 0, 0.5, 0.75]], "relaxed_in": "r²SCAN", "starting_structure": "a calculated one from the Alexandria database"}, "values": {"unscreened_plasma_energy_of_free_electrons_eV": 5.59, "least_unscreened_plasma_energy_over_polarisations_eV": 5.25, "polarisation_of_plasmon_and_onset": "none, as they are those of the mean ε", "lowest_plasmon_eV": null, "interband_onset_eV": null, "reflectance_percent": {"450 nm": 72, "550 nm": 66, "633 nm": 65, "650 nm": 65}, "permittivity_at_633_nm": {"ε1": -3.0, "ε2": 39}, "dip_in_reflectance": {"wavelength_nm": 650, "reflectance_percent": 65}, "interband_ε2": {"0.5 eV": 125, "0.75 eV": 68, "1 eV": 47, "1.25 eV": 39, "1.5 eV": 42, "2 eV": 39, "3 eV": 21, "5 eV": 6.9}, "plasmonic_quality_−ε1/ε2_at_633_nm": 0.08, "colour_CIELAB": {"L*": 85, "a*": 0, "b*": -4, "C*": 4}, "sunlight_absorbed_by_an_opaque_piece_percent": 30, "daylight_through_a_10_nm_film_percent": 9, "width_of_hyperbolic_range_eV": 0.0, "absorption_of_a_small_sphere_in_water_um2_per_um3": {"400 to 700 nm": 7.5, "700 to 1350 nm": 3.2}, "mean_interband_ε2_from_800_to_2500_nm": 57}, "ground_state": {"method": "r²SCAN", "program": "dft", "energy_above_hull_meV_per_atom": 144, "magnetic_order": "ferromagnetic"}, "notes_on_the_results": {"notes": ["The free electrons' plasma energy is 5.59 eV (5.7 across c and 5.3 along c). The mean ε₁ first rises through zero at 9.76 eV, but with an ε₂ of 2.8 that is too damped to count as a plasmon. With such a loss a zero counts only if its width is under a fifth of its energy, and this one's width is more than that energy. The mean ε has no plasmon up to 24 eV.", "The mean ε₂ of the transitions between bands is already over 1 at 0.3 eV, the lowest energy that is looked at, so no onset is given.", "At 633 nm, by axis, ε is −7.1 + 37i across c and 5.2 + 43i along c. Depending on the polarisation, it reflects 66% across c and 64% along c, a contrast of 3 points by the unrounded values.", "The absorption of a small sphere of it in water has no strong, clear peak between 0.5 and 5 eV, but rises to 65 μm² per μm³ by 5 eV. The sphere's plasmon needs ε₁ near −3.5 and a small ε₂.", "From 1.29 eV to 2.36 eV, ε₁ is negative for one polarisation and positive for another. But to count as hyperbolic it has to be larger in size than ε₂ in both, and no such range is 0.05 eV wide. Within that stretch it comes nearest at 1.51 eV, where ε is −8.6 + 44i across c and 8.1 + 41i along c."]}, "run_times": {"this_property": ["r²SCAN single point with independent-particle optics (4 atoms, 4,800 k-points, 74 bands, k·p interpolation between the k-points, spin-polarised): 3.8 min on 4 vCPUs (AMD EPYC)."]}}